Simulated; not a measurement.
{"series": "Permittivity and gap: perovskite ATiO₃ with 1 Zn for Ti and 2 Nb for Ti in 8 formula units, in the lowest arrangement found, stress-free", "what_changes": "A", "about": "These values are gathered from the members' own records, and the series may have further members that aren't given here. A pair of members is compared in the methods that have both. The methods disagree on it if two put it in opposite orders, each by more than any stated margin, and it's otherwise too close to tell if one is within that margin. Signs are counted likewise. A percentage is null where the mean size is within the margin. Agreement between methods doesn't show that they're right.", "quantities": [{"quantity": "1000 over the mean static permittivity", "methods_and_checks": [{"for": ["Ba"], "about": "DFT in VASP at 0 K, in small ordered cells, from structures that the learned potential PET-MAD proposed. Each functional has its own relaxations. A ferroelectric cell's permittivity is that of one frozen domain. So a dopant or strain that makes it more polar can lower it here, and yet raise it at room temperature, by bringing the Curie point nearer. No such permittivity has a check against measurements. Of the checks against measurements that bear on such cells, r²SCAN+rVV10 passed 2 and missed 3, as the members' records say. It missed the check of changes with doping and alloying. A doped cell is one arrangement in one shape of cell, either of which can decide the sign of a change."}, {"for": ["Ca"], "about": "DFT in VASP at 0 K, in small ordered cells, from structures that the learned potential PET-MAD proposed. Each functional has its own relaxations. A ferroelectric cell's permittivity is that of one frozen domain. So a dopant or strain that makes it more polar can lower it here, and yet raise it at room temperature, by bringing the Curie point nearer. No such permittivity has a check against measurements. Of the checks against measurements that bear on such cells, r²SCAN+rVV10 passed 2 and missed 3, as the members' records say. It missed the check of changes with doping and alloying. A doped cell is one arrangement in one shape of cell, either of which can decide the sign of a change. Undoped CaTiO₃'s permittivity in r²SCAN+rVV10 is about 290 to 590 along its axes, against a measured 170 at room temperature (quoted by Železný and others)."}, {"for": ["Sr"], "about": "DFT in VASP at 0 K, in small ordered cells, from structures that the learned potential PET-MAD proposed. Each functional has its own relaxations. A ferroelectric cell's permittivity is that of one frozen domain. So a dopant or strain that makes it more polar can lower it here, and yet raise it at room temperature, by bringing the Curie point nearer. No such permittivity has a check against measurements. Of the checks against measurements that bear on such cells, r²SCAN+rVV10 passed 2 and missed 3, as the members' records say. It missed the check of changes with doping and alloying. A doped cell is one arrangement in one shape of cell, either of which can decide the sign of a change. Undoped SrTiO₃ is slightly ferroelectric here in r²SCAN+rVV10 and PBEsol, but not in the LDA, so a change that undoes this can raise its permittivity. The real crystal isn't polar even when cold, because of its ions' quantum motion, which is left out here."}], "members": [{"member": "Ba", "note": "As the cell repeats, its added Zn and Nb atoms form endless sheets of sites under 4 Å apart. By formal charges, its ions' shifts give a polarisation in µC/cm² of 17.6 in r²SCAN+rVV10, 17.3 in PBEsol and 12.7 in the LDA. Its own record lists a doubt.", "r²SCAN+rVV10": 14.6, "PBEsol": 13.6, "LDA": 11.1}, {"member": "Ca", "note": "As the cell repeats, its added Zn and Nb atoms form endless sheets of sites under 4 Å apart. By formal charges, its ions' shifts give a polarisation in µC/cm² of 4.9 in r²SCAN+rVV10, 5.3 in PBEsol and 3.7 in the LDA. Its own record lists a doubt.", "r²SCAN+rVV10": 5.8, "PBEsol": 5.8, "LDA": 7.3}, {"member": "Sr", "note": "As the cell repeats, its added Zn and Nb atoms form endless sheets of sites under 4 Å apart. By formal charges, its ions' shifts give a polarisation in µC/cm² of 6.8 in r²SCAN+rVV10, 8.4 in PBEsol and 4.4 in the LDA. Its own record lists a doubt.", "r²SCAN+rVV10": 2.5, "PBEsol": 3.9, "LDA": 3.8}], "agreement": {"margin": 0.4, "all methods": {"on_each_member's_sign": {"agree": 3, "disagree": 0}, "on_each_pair's_order": {"agree": 3, "disagree": 0}}, "PBEsol against r²SCAN+rVV10": {"on_each_member's_sign": {"agree": 3, "disagree": 0}, "on_each_pair's_order": {"agree": 3, "disagree": 0}, "mean_difference": 0.133, "mean_absolute_difference_as_percent_of_the_mean_size": 10.5, "mean_absolute_difference_in_changes_between_members_as_percent_of_their_mean_size": 19.8}, "LDA against r²SCAN+rVV10": {"on_each_member's_sign": {"agree": 3, "disagree": 0}, "on_each_pair's_order": {"agree": 3, "disagree": 0}, "mean_difference": -0.233, "mean_absolute_difference_as_percent_of_the_mean_size": 27.5, "mean_absolute_difference_in_changes_between_members_as_percent_of_their_mean_size": 41.3}}}, {"quantity": "the permittivity between fields of ±1 MV/cm along the most polarisable axis", "methods_and_checks": ["DFT in VASP at 0 K, in small ordered cells, from structures that the learned potential PET-MAD proposed. Each functional has its own relaxations. Of the checks against measurements that bear on such cells, r²SCAN+rVV10 passed none and missed 1, as the members' records say. A doped cell is one arrangement in one shape of cell, either of which can decide the sign of a change."], "members": [{"member": "Ba", "note": "As the cell repeats, its added Zn and Nb atoms form endless sheets of sites under 4 Å apart. Its own record lists a doubt.", "r²SCAN+rVV10": 103.0, "PBEsol": 104.0, "LDA": 87.2}, {"member": "Ca", "note": "As the cell repeats, its added Zn and Nb atoms form endless sheets of sites under 4 Å apart. Its own record lists a doubt.", "r²SCAN+rVV10": 149.0, "PBEsol": 157.0, "LDA": 114.0}, {"member": "Sr", "note": "As the cell repeats, its added Zn and Nb atoms form endless sheets of sites under 4 Å apart. The field switches it in r²SCAN+rVV10 and PBEsol. Its own record lists a doubt.", "r²SCAN+rVV10": 182.0, "PBEsol": 196.0, "LDA": 151.0}], "agreement": {"margin": 4.5, "all methods": {"on_each_member's_sign": {"agree": 3, "disagree": 0}, "on_each_pair's_order": {"agree": 3, "disagree": 0}}, "PBEsol against r²SCAN+rVV10": {"on_each_member's_sign": {"agree": 3, "disagree": 0}, "on_each_pair's_order": {"agree": 3, "disagree": 0}, "mean_difference": 7.67, "mean_absolute_difference_as_percent_of_the_mean_size": 5.3, "mean_absolute_difference_in_changes_between_members_as_percent_of_their_mean_size": 16.5}, "LDA against r²SCAN+rVV10": {"on_each_member's_sign": {"agree": 3, "disagree": 0}, "on_each_pair's_order": {"agree": 3, "disagree": 0}, "mean_difference": -27.3, "mean_absolute_difference_as_percent_of_the_mean_size": 18.8, "mean_absolute_difference_in_changes_between_members_as_percent_of_their_mean_size": 24.3}}}, {"quantity": "the gap, in eV", "methods_and_checks": ["DFT in VASP at 0 K, in small ordered cells, from structures that the learned potential PET-MAD proposed. Each functional has its own relaxations, but for the hybrids and any G₀W₀, which are on the r²SCAN+rVV10 structures. Of the checks against measurements that bear on such cells, HSE06 passed 1 and missed none, as the members' records say. A doped cell is one arrangement in one shape of cell, either of which can decide the sign of a change."], "members": [{"member": "Ba", "note": "As the cell repeats, its added Zn and Nb atoms form endless sheets of sites under 4 Å apart. Its own record lists a doubt.", "r²SCAN+rVV10": 2.22, "PBEsol": 1.8, "LDA": 1.51, "HSE06": 3.42, "dielectric-dependent hybrid": 3.5}, {"member": "Ca", "note": "As the cell repeats, its added Zn and Nb atoms form endless sheets of sites under 4 Å apart. Its own record lists a doubt.", "r²SCAN+rVV10": 2.0, "PBEsol": 1.69, "LDA": 1.53, "HSE06": 3.26, "dielectric-dependent hybrid": 3.29}, {"member": "Sr", "note": "As the cell repeats, its added Zn and Nb atoms form endless sheets of sites under 4 Å apart. Its own record lists a doubt.", "r²SCAN+rVV10": 1.76, "PBEsol": 1.45, "LDA": 1.25, "HSE06": 3.02, "dielectric-dependent hybrid": 3.05}], "agreement": {"margin": 0.02, "all methods": {"on_each_member's_sign": {"agree": 3, "disagree": 0}, "on_each_pair's_order": {"agree": 2, "disagree": 0, "too_close_to_tell": 1}}, "PBEsol against r²SCAN+rVV10": {"on_each_member's_sign": {"agree": 3, "disagree": 0}, "on_each_pair's_order": {"agree": 3, "disagree": 0}, "mean_difference": -0.347, "mean_absolute_difference_as_percent_of_the_mean_size": 17.4, "mean_absolute_difference_in_changes_between_members_as_percent_of_their_mean_size": 23.9}, "LDA against r²SCAN+rVV10": {"on_each_member's_sign": {"agree": 3, "disagree": 0}, "on_each_pair's_order": {"agree": 2, "disagree": 0, "too_close_to_tell": 1}, "mean_difference": -0.563, "mean_absolute_difference_as_percent_of_the_mean_size": 28.3, "mean_absolute_difference_in_changes_between_members_as_percent_of_their_mean_size": 52.2}, "HSE06 against r²SCAN+rVV10": {"on_each_member's_sign": {"agree": 3, "disagree": 0}, "on_each_pair's_order": {"agree": 3, "disagree": 0}, "mean_difference": 1.24, "mean_absolute_difference_as_percent_of_the_mean_size": 62.2, "mean_absolute_difference_in_changes_between_members_as_percent_of_their_mean_size": 13.0}, "dielectric-dependent hybrid against r²SCAN+rVV10": {"on_each_member's_sign": {"agree": 3, "disagree": 0}, "on_each_pair's_order": {"agree": 3, "disagree": 0}, "mean_difference": 1.29, "mean_absolute_difference_as_percent_of_the_mean_size": 64.5, "mean_absolute_difference_in_changes_between_members_as_percent_of_their_mean_size": 2.2}}}]}